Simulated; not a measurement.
{"step": "CCCHCCF* → CCCHCC* + F*", "face": "θ-CuAl₂(101)", "about": "Part of a network of reactions for the thermal atomic layer deposition of CuAl2 on itself. The slab was cut from the crystal at rev-vdW-DF2's lattice (a = 6.044, c = 4.870 Å), and is 6.3 Å thick, with its lowest 42% of atoms held and Al and Cu outermost. In rev-vdW-DF2 its surface energy is 20% above that of the lowest face that was tried, (001), at chemical potentials midway between those of the film's equilibria with its two neighbouring solids. In rev-vdW-DF2's tests of this slab with Cl, CO and an adatom, a finer k-mesh than the energies' moved an energy of adsorption by up to 0.03 eV (2.5%), a wider cell (where the site was the same) by 0.01 eV (1.1%), and more held layers by 0.11 eV (10.4%), where the percentages are of those energies' mean size. By rev-vdW-DF2's static energies this ending would take up more Al even at the film's Al-poor limit, so a lone fragment here binds to a face that would probably be partly covered. The film is taken to be this form of the crystal, though it may grow in another, or be amorphous.", "method": "Plane-wave PAW DFT in our DFT code. rev-vdW-DF2 made the structures and vibrations, from starts that learned potentials proposed, and r²SCAN+rVV10, optB88-vdW and RPBE are single points on those structures. optB88-vdW is close kin to rev-vdW-DF2, so their agreement shows little, and RPBE has no dispersion, so it binds large fragments too weakly. A star marks what is adsorbed. Each fragment is alone in its cell on a clean face, where a film that grows is crowded and rough. Energies are electronic, with no zero-point energy unless they say so. The slab is Al48Cu24, with its lowest 30 atoms held, in a cell of 1.41 nm² by 22.5 Å, with a dipole correction. Its k-mesh is 2×2 shifted for structures and 3×3 shifted for energies, which are extrapolated from a Gaussian smearing of 0.2 eV. Each energy had a search for lower electronic states. rev-vdW-DF2's also tested for a magnet, and the other methods have spin only where it found one. Wavenumbers are with the slab held still, so by the reduced mass the stretch of a bond to one of its atoms is too low, by up to about half where that atom is much the lighter. Reactants and products are each at their lowest found, and apart, from runs that aren't among those timed here. Atoms count as bonded within 1.22 times the sum of their covalent radii plus 0.1 Å, and hollows of different stacking aren't told apart.", "search": "The learned potential PET-MAD began 18 scans and 40 guesses with the bonds half made, and refined the lowest, which it also tried at 24 other places. Another learned potential climbed from 32 copies of the lowest tops. DFT tried 2 of the lowest paths, and a lower one may exist. Moves between sites and conformers are taken to be faster than the step. One calculator jumped between all these structures, which is the likely cause of any warning on its trajectory's energy.", "known_errors": ["Against 15 barriers of small molecules on Ru, Rh, Ir and NiAl, derived from measurements (three are those of functionals that match molecular beams, one of them RPBE), the mean absolute error was 0.41 eV (46% of the mean size) in rev-vdW-DF2, 0.50 (55%) in r²SCAN+rVV10, 0.35 (39%) in optB88-vdW and 0.16 (18%) in RPBE. On average rev-vdW-DF2 put the 7 from the gas 0.56 eV (77%) too low, the 5 splittings on the surface 0.29 eV (31%) too low and the 3 recombinations 0.28 eV (22%) too high. In rev-vdW-DF2, 29 differences between them of over 0.2 eV (0.87 on average) were 58% off, and 86% had the right sign. So rev-vdW-DF2 missed our pass mark (0.2 eV and 25%, with differences under 50% off and 85% right in sign). RPBE met it. Trends between faces are barely tested. No measured case had a halogen, a precursor or a large ligand, or was on Mo or a silicide.", "A random 162 steps were searched again on PET-MAD alone, about three times as hard and from another seed. In rev-vdW-DF2 its top was over 0.1 eV lower (about 14% of a typical barrier) in 24, and that much higher in 11. Only 10 of the lower ones were converged saddles that lead to the products, and those were at most 0.5 eV lower.", "As a test of the program alone, VASP made r²SCAN+rVV10 single points on the same structures for 1099 steps of smaller fragments without spin. Its barriers differed from our DFT code's by a mean 0.004 eV (0.6% of their mean size), and by at most 0.03."], "outcome": "The top is a saddle that was converged on DFT's forces, with a negative curvature along its mode. DFT relaxations from its two sides gave the structures before and after it. Those could stop at 0.05 eV/Å, so either may be a shelf and no true minimum.", "top_above_the_reactants_eV": {"rev-vdW-DF2": 0.43, "r²SCAN+rVV10": 0.49, "optB88-vdW": 0.41, "RPBE": 0.59, "range": "0.18 eV, 38% of their mean size (0.08 eV without RPBE)"}, "reaction_energy_eV": {"rev-vdW-DF2": -1.75, "r²SCAN+rVV10": -1.88, "optB88-vdW": -1.81, "RPBE": -1.47, "range": "0.41 eV, 24% of their mean size (0.13 eV without RPBE)", "signs": "agree"}, "rates": {"about": "By transition-state theory, at kT/h over the highest in free energy of the top and the two sides, with no tunnelling, diffusion or count of equivalent paths. Where two fragments meet, a constant is per site, and is to be multiplied by both coverages. The adsorbate's atoms vibrate harmonically on a rigid slab, with imaginary modes and those under 50 cm⁻¹ raised to that, which understates the entropy of what is loosely bound.", "°C": [200, 300, 400], "forward": {"rev-vdW-DF2_zero_point_change_to_the_top_eV": -0.04, "rev-vdW-DF2_prefactor_over_the_top_at_300_°C_per_s": "2.7e+12", "log10_rate_constant_per_s": {"rev-vdW-DF2": [8.3, 9.0, 9.5], "r²SCAN+rVV10": [7.6, 8.5, 9.1], "optB88-vdW": [8.5, 9.2, 9.7], "RPBE": [6.5, 7.5, 8.3], "range": [2.0, 1.7, 1.4], "range_without_RPBE": [0.9, 0.7, 0.6]}}, "backward": {"rev-vdW-DF2_zero_point_change_to_the_top_eV": -0.01, "rev-vdW-DF2_prefactor_over_the_top_at_300_°C_per_s": "7.5e+11", "log10_rate_constant_per_s": {"rev-vdW-DF2": [-11.3, -7.3, -4.4], "r²SCAN+rVV10": [-13.2, -8.8, -5.8], "optB88-vdW": [-11.7, -7.6, -4.7], "RPBE": [-10.1, -6.3, -3.6], "range": [3.1, 2.5, 2.2], "range_without_RPBE": [1.9, 1.5, 1.4]}}}, "in_rev-vdW-DF2": {"apart": {"CCCHCCF*": "C to 2 Al and 1 Cu; C to 1 Al; C to 1 Al and 1 Cu (×2)", "CCCHCC*": "C to 2 Al and 1 Cu; C to 1 Al and 1 Cu; C to 3 Al", "F*": "F to 1 Al"}, "along_the_path": {"before": {"eV_against_the_top_on_the_structures_mesh": -0.23, "parting_C6–F7_Å": 1.39, "bonded": "C to 2 Al and 1 Cu; C to 1 Al and 1 Cu (×2)"}, "top": {"eV_against_the_top_on_the_structures_mesh": 0.0, "parting_C6–F7_Å": 1.53, "bonded": "C to 2 Al and 1 Cu; C to 1 Al and 1 Cu (×2); F to 1 Al"}, "after": {"eV_against_the_top_on_the_structures_mesh": -2.05, "parting_C6–F7_Å": 3.69, "bonded": "C to 2 Al and 1 Cu (×2); C to 1 Cu; F to 1 Al"}}, "at_the_top": {"bonds_to_the_slab_Å": {"C1–Al(s)": [2.02, 2.27], "C1–Cu(s)": [2.05], "C5–Al(s)": [2.07], "C5–Cu(s)": [2.11], "C6–Al(s)": [2.04], "C6–Cu(s)": [2.11], "F7–Al(s)": [2.22]}, "own_bonds_Å": {"C1–C2": 1.3, "C2–C3": 1.35, "C3–H4": 1.1, "C3–C5": 1.47, "C5–C6": 1.38, "C6–F7": 1.53}, "bader_charge_e": -2.89, "bader_charges_e": {"C1": -0.98, "C2": -0.35, "C3": 0.05, "H4": 0.07, "C5": -0.62, "C6": -0.38, "F7": -0.68}, "work_function_eV": {"clean": 4.6, "with_it": 4.59}, "d_band_centre_of_the_bonded_atoms_when_clean_eV": -3.3, "largest_move_of_a_slab_atom_Å": 0.37, "wavenumbers_cm-1": "143i 153 197 226 254 264 297 353 373 453 463 518 602 650 738 948 1098 1272 1356 1789 3037", "structure_Å": "C1 0.00 0.00 0.94; C2 0.70 0.86 1.61; C3 1.53 1.78 2.14; H4 1.81 1.71 3.20; C5 2.21 2.79 1.30; C6 3.57 2.90 1.10; F7 4.38 1.76 1.75; Al(s) 1.64 -0.17 -0.62; Cu(s) -0.24 -1.71 -0.16; Al(s) -1.66 0.58 -0.06; Cu(s) 2.68 2.04 -0.61; Al(s) 1.25 4.12 0.04; Al(s) 4.64 3.86 -0.35; Al(s) 4.34 0.32 0.06"}}, "run_times": ["a search for a fragment's poses with the learned potential PET-MAD (79 atoms): 840 s on 16 vCPUs (AMD EPYC).", "a search for a step's saddles with the learned potential PET-MAD (79 atoms): 601 s on 16 vCPUs (Intel Xeon).", "rev-vdW-DF2 search for a saddle and its ends in our DFT code, with the learned potential PET-MAD choosing the steps (79 atoms): 1,812 s on 16 vCPUs (Intel Xeon).", "rev-vdW-DF2 relaxation of a slab in our DFT code (72 atoms): 53 s on 16 vCPUs (Intel Xeon).", "rev-vdW-DF2 single point on a slab in our DFT code, with a search for lower electronic states, 3 runs (72 to 79 atoms): 18 to 407 s each on 16 vCPUs (AMD EPYC, Intel Xeon).", "r²SCAN+rVV10 single point on a slab in our DFT code, with a search for lower electronic states, 2 runs (72 to 79 atoms): 152 to 154 s each on 16 vCPUs (AMD EPYC, Intel Xeon).", "optB88-vdW single point on a slab in our DFT code, with a search for lower electronic states, 2 runs (72 to 79 atoms): 28 to 57 s each on 16 vCPUs (AMD EPYC, Intel Xeon).", "RPBE single point on a slab in our DFT code, with a search for lower electronic states, 2 runs (72 to 79 atoms): 21 to 34 s each on 16 vCPUs (AMD EPYC).", "searches for saddles and their ends with a learned potential, and not DFT (79 atoms): 29 s on one shared H100.", "rev-vdW-DF2 force constants of an adsorbate by finite differences in our DFT code, 2 runs (79 atoms): 603 to 641 s each on 16 vCPUs (Intel Xeon)."]}